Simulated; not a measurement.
{"formula": "Ba2Ho(BO3)2Cl", "space_group": "P2_1/m", "property": "elastic stiffness", "method": {"name": "r²SCAN, from the stresses under strains of about 1% with the atoms relaxed, at 0 K", "program": "our DFT code", "known_error": "In our tests of r²SCAN on semiconductors and insulators without moments, the bulk modulus was typically 6% from the measured one (167 crystals), and the shear modulus 4%, mostly too high (57)."}, "notes": ["The constants are the independent ones, in Voigt's notation, with x along a and y in the plane of a and b.", "The first three moduli are a polycrystal's, as Hill's means of Reuss's and Voigt's bounds, and they give the sound speeds and the Debye temperature. The hydrostatic bulk modulus is a single crystal's, in the limit of zero pressure. The minimum conductivity is Cahill's estimate of what vibrations alone would carry in the same solid fully disordered, at high temperature, and isn't the crystal's.", "An elastically stable crystal can still have unstable vibrations.", "With 4f held in the core, any softening from those electrons' order or their response to a strain is left out. In our tests on 19 such crystals of trivalent lanthanides, eight of them elements, the bulk modulus was typically 4% from the measured one.", "The remaining notes are on the crystal's structure and ground state.", "Ho is calculated as trivalent, with its 4f electrons held in the core, so their moment and levels are left out. Its PAW file is pslibrary's, regenerated with an added f projector that was set by agreement with VASP.", "The gap in r²SCAN is usually too narrow, but the 4f levels that are left out, above all Pr's and Tb's, can really lie inside a wide gap, and make the real one narrower still."], "values": {"bulk_modulus_GPa": 77.5, "shear_modulus_GPa": 33.4, "young_modulus_GPa": 87.6, "poisson_ratio": 0.31, "elastically_stable": true, "elastic_constants_GPa": {"C11": 183, "C12": 44.0, "C13": 54.9, "C22": 163, "C23": 57.2, "C33": 86.9, "C44": 28.7, "C55": 27.4, "C66": 42.7, "C15": -13.9, "C25": -9.3, "C35": -7.9, "C46": -18.6}, "density_g_per_cm3": 5.17, "hydrostatic_bulk_modulus_GPa": 72.3, "bulk_modulus_bounds_GPa": [72.3, 82.8], "shear_modulus_bounds_GPa": [28.6, 38.2], "universal_anisotropy_index": 1.8, "bulk_over_shear_modulus": 2.32, "young_moduli_along_x_y_z_GPa": [145, 124, 57.6], "linear_compressibilities_along_x_y_z_per_TPa": [2.62, 2.72, 8.49], "longitudinal_sound_speed_km_per_s": 4.86, "transverse_sound_speed_km_per_s": 2.54, "mean_sound_speed_km_per_s": 2.84, "debye_temperature_K": 337, "minimum_lattice_thermal_conductivity_W_per_m_K": 0.88}, "structure": {"cell": {"a": 6.412, "b": 5.297, "c": 11.283, "beta": 96.17}, "sites": [["Ba", "2e", 0.0915, 0.25, 0.205], ["Ba", "2e", 0.3433, 0.25, 0.5757], ["Ho", "2e", 0.3484, 0.25, 0.9138], ["B", "2e", 0.6232, 0.25, 0.2733], ["B", "2e", 0.7898, 0.25, 0.9278], ["O", "2e", 0.4761, 0.25, 0.3531], ["O", "2e", 0.9938, 0.25, 0.9075], ["O", "4f", 0.2921, 0.5272, 0.764], ["O", "4f", 0.3255, 0.5303, 0.0649], ["Cl", "2e", 0.8513, 0.25, 0.5869]], "relaxed_in": "r²SCAN", "starting_structure": "a measured one from the Crystallography Open Database"}, "ground_state": {"method": "r²SCAN", "program": "our DFT code", "energy_above_hull_meV_per_atom": 0, "magnetic_order_without_4f_moments": "none"}, "run_times": {"this_property": ["Our DFT code, r²SCAN relaxation in a fixed cell for the elastic constants, 9 runs (24 atoms, 48 k-points): from 14 s (3 steps) to 41 s (6 steps) on 16 vCPUs (AMD EPYC), summing to 4.0 min."]}}